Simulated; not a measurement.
{"formula": "V2GeC", "space_group": "P6_3/mmc", "property": "the elastic constants, and the bulk, shear and Young's moduli", "method": {"name": "small strains, starting from the crystal as relaxed in SCAN", "program": "VASP 6.6.1", "run_in": "SCAN", "as_run": ["VASP strained the relaxed crystal, in SCAN."], "in_general": "The cell is strained slightly along each independent direction, its atoms are relaxed, and the elastic constants are read from the stresses, in the ground state's own method and magnetic order. The moduli are Hill's means for a dense polycrystal at 0 K. They say how a perfect crystal gives at first, and nothing of when it yields or breaks. Our DFT code, VASP or ABINIT gives the forces and stresses, and our own scripts fit the constants to them. Outside our DFT code they also relax the atoms, and they correct VASP's stress for its cutoff."}, "notes": ["VASP strained the relaxed crystal, in SCAN."], "values": {"bulk_modulus_in_GPa": 202, "shear_modulus_in_GPa": 113, "Young's_modulus_in_GPa": 285}, "structure": {"cell": {"a": 2.991, "c": 11.965}, "sites": [["V", "4f", "1/3", "2/3", 0.5894], ["Ge", "2c", "1/3", "2/3", 0.25], ["C", "2a", 0, 0, 0]], "relaxed_in": "SCAN", "starting_structure": "a calculated one from the Materials Project"}, "notes_on_the_results": {"notes": ["Elastic constants in GPa (atoms relaxed under strains of about 2%, x along a and y in the plane of a and b): C₁₁ = 314, C₁₂ = 134, C₁₃ = 154, C₃₃ = 308, C₄₄ = 172.", "A polycrystal, by Hill's mean: bulk modulus 202 GPa, shear modulus 113 GPa, Young's modulus 285 GPa, Poisson's ratio 0.26."]}, "run_times": {"this_calculation": ["The learned potential PET-OMat, finite-difference Hessian to precondition DFT's relaxation, 4 runs (8 atoms): 12 to 13 s each on 4 vCPUs (AMD EPYC), summing to 50 s.", "VASP, SCAN relaxation in a fixed cell for the elastic constants, 2 runs (8 atoms, 3,174 k-points, 3 steps): 18 to 25 min each on 16 vCPUs (AMD EPYC).", "VASP, SCAN relaxation in a fixed cell for the elastic constants, 2 runs (8 atoms, 3,174 k-points, 4 steps): 55 to 65 min each on 32 vCPUs (AMD EPYC).", "Together these used 76 vCPU-hours."]}}